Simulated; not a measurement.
{"formula": "C11H9F2N3O2", "space_group": "P2_1", "property": "spin–orbit splittings at the band edges", "method": {"name": "r²SCAN with spin–orbit coupling", "program": "dft", "known_error": "In our tests on 11 semiconductors with no atom heavier than tellurium, r²SCAN's split-off energies were typically 5% under the measured ones (in Carrier and Wei, arXiv:cond-mat/0403409), while its gaps are usually too narrow, and its spin splittings have had only one test against measurement (Sakano et al., arXiv:1205.3005)."}, "notes": ["The bands, and so the gap, were made self-consistent with spin–orbit coupling, with no atom moved.", "Coordinates of k are in the reciprocal axes of the conventional cell.", "The remaining notes are on the crystal's structure and ground state.", "In a crystal of molecules, the gap in r²SCAN+rVV10 was typically 35 to 45% narrower than by G₀W₀ in our tests."], "structure": {"cell": {"a": 8.331, "b": 5.188, "c": 11.984, "beta": 91.9}, "sites": [["C", "2a", 0.0249, -0.0023, 0.1136], ["C", "2a", 0.0357, 0.6965, 0.8222], ["C", "2a", 0.064, 0.3868, 0.2231], ["C", "2a", 0.1718, 0.8675, 0.4507], ["C", "2a", 0.188, 0.9956, 0.0963], ["C", "2a", 0.2259, 0.3739, 0.2025], ["C", "2a", 0.2938, 0.1811, 0.1389], ["C", "2a", 0.3008, 0.1922, 0.5566], ["C", "2a", 0.342, 0.2867, 0.6688], ["C", "2a", 0.4343, 0.5, 0.6961], ["C", "2a", 0.4692, 0.1732, 0.1168], ["H", "2a", 0.0159, 0.5424, 0.2717], ["H", "2a", 0.0518, 0.3496, 0.9228], ["H", "2a", 0.0867, 0.7141, 0.4667], ["H", "2a", 0.1201, 1.0096, 0.3928], ["H", "2a", 0.1629, 0.7089, 0.8079], ["H", "2a", 0.2808, 0.7865, 0.4175], ["H", "2a", 0.4931, 0.6422, 0.646], ["H", "2a", 0.4896, 0.105, 0.0327], ["H", "2a", 0.477, 0.8633, 0.873], ["O", "2a", 0.2074, 0.9829, 0.5582], ["O", "2a", 0.3474, 0.2935, 0.4721], ["N", "2a", 0.3009, 0.1667, 0.7647], ["N", "2a", 0.3629, 0.2933, 0.849], ["N", "2a", 0.4442, 0.4962, 0.8078], ["F", "2a", 0.2507, 0.8055, 0.0346], ["F", "2a", 0.3245, 0.5583, 0.2448]], "relaxed_in": "r²SCAN+rVV10", "starting_structure": "a measured one from the Crystallography Open Database"}, "values": {"r²SCAN_gap_without_the_coupling_eV": 4.21, "r²SCAN_gap_with_the_coupling_eV": 4.21, "valence_top_at": "near k = (0.33, 0.42, −0.5)", "conduction_bottom_at": "near k = (0.49, 0.24, −0.01)", "valence_spin_splitting_meV": 0, "conduction_spin_splitting_meV": 0}, "ground_state": {"method": "r²SCAN+rVV10", "program": "dft", "energy_above_hull_meV_per_atom": 339, "magnetic_order": "none"}, "notes_on_the_results": {"notes": ["Without the coupling, neither edge is a threefold level that lies clear of the other bands, so no split-off energy is given.", "Spins at the valence edge: the band's two branches lie within 1 meV of each other. The edge lies 0.161 Å⁻¹ from the zone-boundary point k = (0.5, 0.5, −0.5), where time reversal makes them meet, and 1.8 meV higher than the band there. That is more than the splitting, so the edge has been moved by something else, and no linear coefficient describes it.", "Spins at the conduction edge: the band's two branches lie within 1 meV of each other. The edge is a valley away from the k-points at which time reversal makes them meet, so it has no linear coefficient.", "The remaining notes are on the crystal's structure and ground state.", "Its volume ends 7% smaller than in the measured structure from which it began. The calculation leaves out thermal and zero-point expansion."]}, "run_times": {"this_property": ["r²SCAN single point, 2 runs (54 atoms): 7 s (24 k-points) and 30 s (80 k-points) on 16 vCPUs.", "r²SCAN single point with band energies, 2 runs (54 atoms, 24 k-points): 52 s (bands at 40 k-points) and 85 s (bands at 58 k-points) on 16 vCPUs (Intel Xeon).", "r²SCAN+SOC single point with band energies (54 atoms, 24 k-points, with a search for the band edges over many further k-points): 4.7 min on 16 vCPUs (Intel Xeon).", "Together these used 2.0 vCPU-hours."]}}